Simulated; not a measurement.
{"what": "The passage of one Ni atom through monolayer h-BN with a single N vacancy.", "series": ["Metals through monolayer h-BN with a single N vacancy (the metal changes)", "Ni through openings in monolayer h-BN (the opening changes)"], "method": "Plane-wave PAW DFT in our DFT code, with a smooth cutoff about 510 eV, Gaussian smearing of 0.01 eV, a dipole correction and a search for lower electronic states at each minimum and top. Structures, and every value that names no other method, are from r²SCAN+rVV10 on Γ alone, at its own lattice constant. The values of HSE06+rVV10, rev-vdW-DF2, RPBE are single points at those structures, and not their own minima or saddles. HSE06's rVV10 has our DFT code's own fitted damping. RPBE has no dispersion. The periodic cell is neutral, with one guest, and the sheet free-standing, with no substrate, metal film or field. Energies are static, with no zero-point or thermal terms, and with collinear spin and no spin–orbit coupling.", "search": "The learned potential PET-MAD-S 1.6 proposed the structures: it dropped the atom on up to ten spots of each face (or of one, where they're alike) and put it at 16 random places in the sheet, all within 2.3 Å of the defect's middle, and relaxed 14 ways through, of which 1 had its minima relaxed in DFT. The minima and tops given here were then relaxed in r²SCAN+rVV10, with every atom free and the cell fixed, the tops by a climbing elastic band. The atom was also dropped into the widest channel in r²SCAN+rVV10 itself. The path is the lowest over all those hops, which may be joined through copies by symmetry. Hops that looked far lower than the highest weren't climbed. No path was tried on which the atom stays behind in place of one of the sheet's, so a lower route may exist.", "lab_check": "The barriers are unchecked, as we found no measured one for a metal's passage through a known opening. Against related measurements, mostly on supported sheets or bulk crystals, r²SCAN+rVV10 missed two of our marks. Taking a top under the free atom's energy plus 0.3 eV as passable, it gave 4 of 5 reported outcomes (3 of them inferred with DFT's help), but not the only one that was blocked, Au at bilayer silica. For K on graphene it gave a binding 46% (0.46 eV) stronger, and a height just over 7% lower, than those on graphite, against marks of 25% and 7%. It met our marks on 6 bond lengths in graphene's holes (1.2% off on average; 4 are EXAFS fits of N-doped carbon powders) and on adatoms' sites and magnetism (5 of 6 right, but not Co's site).", "known_errors": "The search can miss a lower path or minimum. A second one, with other random starts and twice the effort, moved 5 of 58 random cases' barriers by over 0.1 eV: one down by 0.4 eV (53%), and four up by 8 to 14%. Another learned potential led DFT to a barrier over 0.1 eV lower in 2 of 27 (by 4 to 5%), and to such a deeper minimum in 1 of 28 (by 7% of its binding). Cells about twice as large moved 10 barriers by 0.05 eV on average (1.5% of their mean, but 45% of the smallest), and their binding energies by up to 7%, though the cases that depend most on the k-mesh weren't among them. In 4 cases VASP, on the same structures, differed by up to 0.02 eV in the barrier (at most 8%) and up to 0.13 eV in the binding energy (29% of that one).", "definitions": "A minimum counts if the guest has pulled none of the sheet's atoms from its place and lies within 3.1 Å of the defect's axis, or else only where no other was found. A landing is the lowest such one that an atom dropped from that side relaxed into, which can lie within the sheet, or at which the proposed paths stopped at over 0.5 Å from the middle on that side, if the way from there has the same top. A barrier is the path's top over that landing, so it leaves out the energy to get away again afterwards. The binding energy is the free atom's and the empty sheet's, less that of the deepest minimum that counts, which needn't lie on the path. A height is over the sheet's middle plane, as that lies about the atom. The solid metal is fcc Ni.", "empty_sheet": {"cell": "B36N35", "unstrained_lattice_constant_A": 2.499, "faces_are_alike": false, "widest_straight_channel_radius_to_the_nuclei_A": 1.39, "buckling_A": 0.49, "cell_moment_muB": {"r²SCAN+rVV10": 1.0, "HSE06+rVV10": 1.0, "rev-vdW-DF2": 1.0, "RPBE": 1.0}, "highest_filled_and_lowest_empty_level_from_the_upper_vacuum_eV": {"r²SCAN+rVV10": [-3.67, -2.22], "HSE06+rVV10": [-3.92, -2.13]}, "about": "This is the lowest form that was found from starts near the plain cut. One whose atoms have hopped to other sites could be lower.", "largest_move_as_the_opening_relaxed_A": 0.35}, "free_atom_moment_muB": {"r²SCAN+rVV10": 2.0, "HSE06+rVV10": 2.0, "rev-vdW-DF2": 2.0, "RPBE": 2.0}, "outcome": "In r²SCAN+rVV10 the opening holds the atom 4.2 eV more tightly than the perfect sheet does, so getting away costs more than passing.", "energies": {"barrier_from_above_eV": {"r²SCAN+rVV10": 2.66, "HSE06+rVV10": 2.76, "rev-vdW-DF2": 2.68, "RPBE": 2.79}, "barrier_from_below_eV": {"r²SCAN+rVV10": 2.66, "HSE06+rVV10": 2.76, "rev-vdW-DF2": 2.68, "RPBE": 2.79}, "binding_energy_eV": {"r²SCAN+rVV10": 4.91, "HSE06+rVV10": 4.08, "rev-vdW-DF2": 5.02, "RPBE": 4.2}, "top_over_the_free_atom_eV": {"r²SCAN+rVV10": -2.25, "HSE06+rVV10": -1.31, "rev-vdW-DF2": -2.34, "RPBE": -1.42}, "deepest_minimum_over_the_solid_metal_eV": {"r²SCAN+rVV10": -0.06}, "top_over_the_solid_metal_eV": {"r²SCAN+rVV10": 2.6}, "deepest_minimum_over_an_adatom_on_the_perfect_sheet_eV": {"r²SCAN+rVV10": -4.25, "HSE06+rVV10": -3.85, "rev-vdW-DF2": -3.91, "RPBE": -3.78}, "top_over_an_adatom_on_the_perfect_sheet_eV": {"r²SCAN+rVV10": -1.59, "HSE06+rVV10": -1.08, "rev-vdW-DF2": -1.23, "RPBE": -0.99}}, "agreement": {"barrier_from_above": "The 4 functionals span 0.13 eV (5% of r²SCAN+rVV10's value), and agree on the sign.", "binding_energy": "The 4 functionals span 0.94 eV (19% of r²SCAN+rVV10's value), and agree on the sign.", "top_over_the_free_atom": "The 4 functionals span 1.03 eV (46% of r²SCAN+rVV10's value), and agree on the sign."}, "rates": {"about": "log₁₀ of the passages a second of an atom at the upper landing, by Arrhenius's law with an assumed, and not calculated, attempt frequency of 10¹³ per second. It leaves out getting away on the far side, and the atom's leaving by easier ways.", "at_100_C": {"r²SCAN+rVV10": -22.9, "HSE06+rVV10": -24.3, "rev-vdW-DF2": -23.2, "RPBE": -24.7, "spread_in_decades": 1.8}, "at_400_C": {"r²SCAN+rVV10": -6.9, "HSE06+rVV10": -7.7, "rev-vdW-DF2": -7.1, "RPBE": -7.9, "spread_in_decades": 1.0}}, "landing_from_above": {"height_A": 1.32, "nearest_neighbours_A": {"B": [1.88, 1.88, 1.88]}, "guest_hirshfeld_moment_muB": 0.59, "guest_bader_charge_e": -0.58, "largest_move_of_a_sheet_atom_A": 0.72, "cell_moment_muB": {"r²SCAN+rVV10": 1.0, "HSE06+rVV10": 1.0, "rev-vdW-DF2": 1.0, "RPBE": 1.0}, "highest_filled_and_lowest_empty_level_from_the_upper_vacuum_eV": {"r²SCAN+rVV10": [-3.69, -2.51], "HSE06+rVV10": [-3.78, -2.31]}}, "landing_from_below": {"height_A": -1.32, "nearest_neighbours_A": {"B": [1.88, 1.88, 1.88]}, "guest_hirshfeld_moment_muB": 0.59, "guest_bader_charge_e": -0.58, "largest_move_of_a_sheet_atom_A": 0.53, "cell_moment_muB": {"r²SCAN+rVV10": 1.0, "HSE06+rVV10": 1.0, "rev-vdW-DF2": 1.0, "RPBE": 1.0}, "highest_filled_and_lowest_empty_level_from_the_upper_vacuum_eV": {"r²SCAN+rVV10": [-3.55, -2.38], "HSE06+rVV10": [-3.68, -2.21]}}, "top_of_the_path": {"height_A": -0.3, "nearest_neighbours_A": {"B": [1.77, 1.77, 1.78]}, "guest_hirshfeld_moment_muB": 0.2, "guest_bader_charge_e": -0.49, "largest_move_of_a_sheet_atom_A": 1.51, "cell_moment_muB": {"r²SCAN+rVV10": 1.0, "HSE06+rVV10": 1.0, "rev-vdW-DF2": 1.0, "RPBE": 1.0}, "highest_filled_and_lowest_empty_level_from_the_upper_vacuum_eV": {"r²SCAN+rVV10": [-4.06, -2.61], "HSE06+rVV10": [-4.48, -2.39]}, "energy_of_bending_the_sheet_alone_eV": 2.16}, "path": {"about": "From above to below, in r²SCAN+rVV10. Energies count from the landing from above, and the images' include the smearing's entropy.", "steps": [{"minimum_eV": 0.0, "height_A": 1.32, "nearest_neighbours_A": {"B": [1.88, 1.88, 1.88]}}, {"hop": "climbed", "top_eV": 2.66, "images_height_A": [1.32, 1.26, 0.87, -0.3, -1.28, -1.32], "images_eV": [0.0, 0.17, 1.11, 2.66, 0.2, 0.0], "images_cell_moment_muB": [1.0, 1.0, 1.0, 1.0, 1.0, 1.0]}, {"minimum_eV": 0.0, "height_A": -1.32, "nearest_neighbours_A": {"B": [1.88, 1.88, 1.88]}}], "crosses_this_far_from_the_axis_A": 0.2}, "structures": {"about": "Cartesian positions in Å, from r²SCAN+rVV10, of the guest and of 24 of the sheet's atoms about its way.", "cell": [[14.996, 0.0, 0.0], [-7.498, 12.987, 0.0], [0.0, 0.0, 14.0]], "empty": ["B -1.09 0.70 0.12", "B -2.47 2.87 -0.01", "N -1.21 2.15 -0.03", "B 1.24 -3.60 -0.13", "B 0.00 -1.43 -0.35", "N 1.23 -2.14 -0.17", "B 1.09 0.70 0.12", "N 2.39 0.00 0.14", "B 0.00 2.91 -0.05", "N 1.21 2.15 -0.03", "N 0.00 4.34 -0.08", "B 2.47 -1.44 0.01", "N 3.73 -2.16 0.04", "B 3.68 0.71 0.12", "B 2.47 2.87 -0.01", "N 3.72 2.15 0.07", "N -3.73 -2.16 0.03", "B -3.68 0.71 0.12", "N -2.39 0.00 0.14", "N -3.72 2.15 0.07", "B -1.24 -3.60 -0.13", "N 0.00 -4.33 -0.15", "B -2.47 -1.44 0.00", "N -1.23 -2.14 -0.17"], "landing_from_above": ["Ni 0.01 0.00 1.52", "B -1.28 0.74 0.38", "B -2.50 2.89 0.06", "N -1.25 2.17 0.16", "B 1.25 -3.61 0.03", "B 0.00 -1.48 0.37", "N 1.26 -2.17 0.14", "B 1.29 0.74 0.36", "N 2.50 0.00 0.13", "B 0.00 2.89 0.11", "N 1.25 2.17 0.15", "N 0.00 4.33 0.00", "B 2.51 -1.45 0.09", "N 3.75 -2.17 -0.02", "B 3.75 0.72 0.03", "B 2.50 2.89 0.04", "N 3.75 2.16 0.01", "N -3.75 -2.17 0.01", "B -3.75 0.72 0.06", "N -2.50 0.00 0.16", "N -3.75 2.16 0.04", "B -1.25 -3.61 0.05", "N 0.00 -4.33 0.02", "B -2.51 -1.45 0.11", "N -1.25 -2.17 0.15"], "landing_from_below": ["Ni 0.00 0.00 -1.52", "B -1.28 0.74 -0.37", "B -2.50 2.89 -0.04", "N -1.25 2.17 -0.15", "B 1.25 -3.61 -0.04", "B 0.00 -1.48 -0.36", "N 1.26 -2.17 -0.15", "B 1.28 0.74 -0.37", "N 2.50 0.00 -0.15", "B 0.00 2.89 -0.11", "N 1.25 2.17 -0.15", "N 0.00 4.33 0.00", "B 2.51 -1.45 -0.10", "N 3.75 -2.17 0.01", "B 3.75 0.72 -0.04", "B 2.50 2.89 -0.04", "N 3.75 2.16 -0.03", "N -3.75 -2.17 0.01", "B -3.75 0.72 -0.04", "N -2.50 0.00 -0.15", "N -3.75 2.16 -0.02", "B -1.25 -3.61 -0.04", "N 0.00 -4.33 -0.02", "B -2.51 -1.45 -0.10", "N -1.25 -2.17 -0.15"], "top_of_the_path": ["Ni 0.20 0.12 -0.65", "B -1.39 0.75 -0.18", "B -2.52 2.90 -0.07", "N -1.27 2.19 -0.26", "B 1.25 -3.63 -0.07", "B -0.05 -1.57 -0.18", "N 1.26 -2.19 -0.26", "B 1.65 0.95 -1.26", "N 2.61 0.01 -0.71", "B 0.00 2.90 -0.42", "N 1.31 2.25 -0.70", "N 0.00 4.33 -0.21", "B 2.51 -1.44 -0.43", "N 3.75 -2.16 -0.21", "B 3.80 0.73 -0.29", "B 2.53 2.93 -0.29", "N 3.77 2.18 -0.21", "N -3.77 -2.18 0.26", "B -3.79 0.72 0.15", "N -2.56 -0.01 0.10", "N -3.76 2.17 0.09", "B -1.27 -3.64 0.15", "N 0.00 -4.34 0.09", "B -2.52 -1.46 0.16", "N -1.29 -2.21 0.10"]}, "run_times": ["relaxation with r²SCAN+rVV10 in our DFT code (2 atoms): 4 s on 8 vCPUs (AMD EPYC).", "starting structures, relaxed by the learned potential PET-MAD-S 1.6 (71 atoms): 65 s on 4 vCPUs (AMD EPYC).", "r²SCAN+rVV10 relaxations in our DFT code, with searches for lower electronic states, 19 runs (71 to 72 atoms): 63 to 167 s each on 16 vCPUs (AMD EPYC).", "a search for resting places and paths, by the learned potential PET-MAD-S 1.6 (72 atoms): 815 s on 8 vCPUs (AMD EPYC).", "r²SCAN+rVV10 climbing elastic band in our DFT code, with a search for lower electronic states at its top (72 atoms): 491 s on 16 vCPUs (AMD EPYC).", "single points in our DFT code, with searches for lower electronic states, by r²SCAN+rVV10, rev-vdW-DF2, RPBE, 5 runs (1 to 72 atoms): 79 to 142 s each on 16 vCPUs (AMD EPYC).", "HSE06+rVV10 single point in our DFT code, started from r²SCAN+rVV10's, with searches for lower electronic states, 5 runs (1 to 72 atoms): 19 to 33 s each on one H200.", "single points in our DFT code, with searches for lower electronic states, by r²SCAN+rVV10 (71 atoms): 43 s on 16 vCPUs (AMD EPYC).", "r²SCAN+rVV10 relaxation of the solid metal in our DFT code (1 atoms): 9 s on 8 vCPUs (AMD EPYC)."]}